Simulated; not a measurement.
{"property": "migration barrier, by several methods", "host": "BN", "host_structure": "zinc-blende", "defect": "interstitial In", "charge": 1, "unpaired_electrons": 0, "definition": "The highest point of the lowest path that was found on which the guest can travel without end in at least one direction, counted from the defect's lowest form (a form is a relaxed local minimum), at a fixed charge and spin. As for diffusion in equilibrium, the path needn't pass through that form, though a guest that starts there has to get out of it first. The guest may take a host atom's site while that atom stays beside it (within 3.3 Å for the lowest form, unless the path has a lower one, and about 4.7 Å on the way, or 0.3 Å more in the larger cell). It leaves out the energy to form the defect, and any trapping at others. That path is r²SCAN's, for travel in all three dimensions. A rough first look in r²SCAN tried the charges +3 and +1. This one was taken as the lowest of those over part of the gap. It needn't be the stable one at a given Fermi level.", "in_every_method": "The structures are r²SCAN's, in fixed supercells on the host's r²SCAN lattice, and the other methods' values are at those. A method shares the doubts of those that it builds on. There is no zero-point, thermal or spin–orbit term, and the two functionals have no added dispersion term. The values are for supercells with no spin polarisation, and a state with opposite moments on two parts of the defect can be lower. A charged cell has a uniform background, and no correction, which would nearly cancel in a barrier.", "check_against_measurements": "Only the two functionals were set against measurements of anything like this defect. The search can miss a lower form or path, which no later method would mend, and a measured barrier can include trapping or be along a harder direction.", "methods": [{"method": "r²SCAN", "program": "dft", "how": "Plane-wave PAW DFT, on the host's r²SCAN lattice, with the supercell fixed and all atoms free. Forms were relaxed from many starts and joined by climbing-image elastic bands, in r²SCAN at 420 eV, in 128 sites with one mean-value k-point. The search then went on from its low forms and hops in 432 sites with the Γ point. In all it took 186 relaxations and 146 bands in r²SCAN. r²SCAN's barrier is from single points on the deciding structures, at 520 eV with one mean-value k-point. Those runs were made earlier, and aren't among the times below.", "known_error": "It missed 10 loosely measured barriers of interstitials, most in nitrides, by 0.43 eV on average (at worst 1.15 too low).", "barrier_eV": 6.35}, {"method": "HSE06", "program": "dft", "how": "r²SCAN's value, plus the change from r²SCAN to HSE06 in self-consistent single points, in 128 sites at 520 eV with one mean-value k-point.", "known_error": "With its own structures it did about as well as r²SCAN on those.", "barrier_eV": 6.43}, {"method": "RPA+ on r²SCAN's orbitals", "program": "dft", "how": "r²SCAN's value, plus the change from r²SCAN to exact exchange with random-phase correlation and a local short-range correction, evaluated once on r²SCAN's orbitals. That is for the whole cell of 128 sites at 500 eV, without the cores' correlation, at the one k-point (½, ½, 0).", "known_error": "It wasn't checked on this sort of defect, and was no nearer than r²SCAN to other guests' measured barriers. Another k-point moved its change by up to 0.24 eV in a test with a small gap, and by 0.03 or less in four others.", "barrier_eV": 6.63, "each_run_with_its_scf": ["13.8 minutes on 32 vCPUs, with 22 GiB", "14.9 minutes on 32 vCPUs, with 22 GiB"]}, {"method": "RPA+ on HSE06's orbitals", "program": "dft", "how": "HSE06's value, plus the change from HSE06 to exact exchange with random-phase correlation and a local short-range correction, evaluated once on HSE06's orbitals. That is for the whole cell of 128 sites at 500 eV, without the cores' correlation, at the one k-point (½, ½, 0).", "known_error": "It wasn't checked on this sort of defect, and was no nearer than r²SCAN to other guests' measured barriers. Other k-points moved its change by up to 0.05 eV in five hops in Si and Ge.", "barrier_eV": 6.62, "each_run_with_its_scf": ["16.8 minutes on 32 vCPUs, with 28 GiB", "17.7 minutes on 32 vCPUs, with 28 GiB"]}, {"method": "CCSD(T) embedded in RPA+", "program": "dft", "how": "The value in RPA+ on HSE06's orbitals, plus the change when coupled cluster with singles, doubles and perturbative triples replaces it for a region around the defect, in the same cell and at the same k-point. It keeps about 8 to 11 virtual natural orbitals for each occupied one, with an MP2 correction for more. The rest of the crystal stays in RPA+.", "known_error": "It wasn't checked on this sort of defect, and was no nearer than r²SCAN to other guests' measured barriers. A larger region or more virtual orbitals moved it by up to 0.03 eV in five simple closed-shell hops.", "why_null": "It wasn't run, since a region of whole shells, with all the nearest neighbours of the atoms that change, would have over about 48 occupied orbitals, the limit that was set for these machines' memory.", "barrier_eV": null}], "structures": {"about": "r²SCAN's places in the smaller cell, in Å, of the atoms near the change, at the minimum and then at the saddle, where like atoms are paired by nearness. The saddle needn't lie beside the minimum, so the arrows needn't show a single hop, and an atom's periodic image may be nearer to the guest than the place that is shown.", "unit_cell_ang": [[3.61, 0.0, 0.0], [0.0, 3.61, 0.0], [0.0, 0.0, 3.61]], "supercell_ang": [[0.0, 7.219, 7.219], [7.219, 0.0, 7.219], [7.219, 7.219, 0.0]], "atoms": ["In 0.00 0.00 0.00 → 0.52 0.34 0.97", "B 1.72 -0.73 -1.73 → 0.31 -0.46 -1.02", "B 1.76 -1.99 0.18 → 1.33 -1.55 -0.34", "B 1.77 -0.06 1.93 → 2.20 -0.97 1.63", "N 2.66 -0.93 2.81 → 2.69 -1.02 2.90", "N 1.01 -1.13 1.16 → 1.03 -1.47 1.12", "N 0.72 -1.15 -2.66 → 0.79 -0.90 -2.66", "N 2.65 -1.14 -0.73 → 2.67 -0.92 -0.90", "B 1.83 0.70 -1.84 → 1.88 0.02 -1.83", "N -1.16 -1.13 -1.01 → -1.05 -0.95 -0.93", "N 2.66 -2.81 1.02 → 2.78 -2.81 1.11", "N 0.80 -2.81 -0.80 → 0.77 -2.82 -0.91", "N 0.97 1.35 -0.97 → 0.88 0.95 -1.02", "N 0.82 0.87 2.78 → 0.68 1.00 2.90", "N 2.61 0.88 0.96 → 2.69 0.83 0.90", "B -0.18 -2.00 -1.77 → -0.16 -1.99 -1.78", "B 3.54 -1.84 1.90 → 3.68 -1.97 1.90", "N -1.14 1.05 1.14 → -1.21 1.07 1.15", "B -0.11 1.82 1.93 → -0.23 1.94 2.07", "B 1.72 -1.92 -3.57 → 1.74 -1.85 -3.54", "B 3.57 -1.92 -1.73 → 3.55 -1.86 -1.74", "B 1.78 1.95 0.10 → 1.82 1.85 0.03", "B 3.52 -0.04 0.09 → 3.58 -0.04 0.03", "N 4.42 -0.93 0.98 → 4.47 -0.95 0.98", "N 2.76 1.13 -2.75 → 2.67 0.90 -2.67", "B 1.72 -1.82 3.70 → 1.71 -1.88 3.76", "B 1.72 -3.65 1.89 → 1.77 -3.65 1.91", "N 0.82 2.72 1.00 → 0.81 2.71 0.98", "B -1.93 -0.06 -1.77 → -1.94 -0.01 -1.75", "N 2.63 -2.78 -2.63 → 2.62 -2.74 -2.64", "B 3.53 -3.66 0.09 → 3.53 -3.62 0.10", "B -0.11 1.95 -1.79 → -0.11 1.83 -1.78", "B 3.53 -0.03 3.69 → 3.52 -0.02 3.70", "N -0.96 0.87 -2.61 → -1.01 0.89 -2.65", "B -0.10 -3.68 0.10 → -0.08 -3.66 0.09", "B -0.06 -1.87 1.93 → -0.08 -1.99 1.96", "B 1.72 1.77 3.69 → 1.69 1.78 3.69", "B 1.72 -3.68 -1.72 → 1.72 -3.67 -1.73", "B 3.53 1.78 1.88 → 3.51 1.75 1.88", "B -0.09 -0.03 3.69 → -0.10 0.00 3.72", "B -0.09 -0.05 -3.52 → -0.11 0.00 -3.57", "N 0.82 -2.75 2.81 → 0.82 -2.81 2.87", "B -1.93 1.82 0.11 → -1.94 1.81 0.10", "B 3.53 0.01 -3.53 → 3.54 -0.03 -3.54", "B -1.92 0.01 1.92 → -1.94 0.00 1.93", "N -0.99 -0.92 2.79 → -0.97 -0.93 2.78", "B -1.93 -1.87 0.06 → -1.88 -1.82 0.10", "N 2.61 -0.92 -4.40 → 2.62 -0.93 -4.43", "N 4.40 -0.92 -2.61 → 4.44 -0.94 -2.64", "N 0.81 -4.56 1.00 → 0.84 -4.53 0.99", "N 2.63 -4.56 -0.82 → 2.62 -4.53 -0.82", "N -0.99 -2.74 0.98 → -0.99 -2.76 0.99", "N 2.63 0.87 4.59 → 2.61 0.87 4.59", "N 4.43 0.87 2.79 → 4.41 0.86 2.78", "N 0.82 -0.92 4.59 → 0.82 -0.93 4.60", "N 4.45 -2.76 -0.82 → 4.44 -2.74 -0.83", "N 2.63 2.67 2.78 → 2.61 2.66 2.77", "N -1.00 2.72 -0.82 → -0.99 2.68 -0.82", "N -2.78 0.87 -0.82 → -2.80 0.88 -0.82", "N -2.79 -0.92 0.99 → -2.79 -0.92 0.99", "N -1.02 -2.81 -2.66 → -1.02 -2.75 -2.65", "N 4.43 -2.73 2.78 → 4.48 -2.75 2.85", "B 1.72 1.89 -3.60 → 1.73 1.79 -3.54", "B 3.60 1.90 -1.72 → 3.56 1.78 -1.72", "N 0.83 0.88 -4.41 → 0.82 0.88 -4.44", "N 4.41 0.88 -0.83 → 4.45 0.86 -0.84", "B 5.33 -0.03 1.89 → 5.34 -0.03 1.88"]}, "run_times": ["r²SCAN single point, in the DFT code, 2 runs (129 atoms): 6 to 9 s each on 16 vCPUs (AMD EPYC).", "HSE06 single point, in the DFT code, 2 runs (129 atoms): 30 to 31 s each on 16 vCPUs (AMD EPYC).", "RPA+ single point on r²SCAN's orbitals, in the DFT code, 2 runs (129 atoms): 829 to 897 s each on 32 vCPUs (AMD EPYC).", "RPA+ single point on HSE06's orbitals, in the DFT code, 2 runs (129 atoms): 1,009 to 1,063 s each on 32 vCPUs (AMD EPYC)."]}